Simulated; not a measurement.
{"formula": "CdS", "space_group": "P6_3mc", "property": "lattice thermal conductivity", "of": {"temperature_K": 600}, "method": {"name": "the phonons' Boltzmann equation with three-phonon, four-phonon and isotope scattering, and wave-like tunnelling between branches, on forces from r²SCAN+rVV10", "program": "The DFT code, phono3py 4.13 and FourPhonon 1.3, with our own scripts for the force constants", "known_error": "In our tests near 300 K, some in PBEsol, crystals that were too anharmonic for this method or had imaginary modes came out at 0.3 to 4 times the measured value."}, "notes": ["Wavevectors q are in the reciprocal axes of the conventional cell.", "The remaining notes are on the crystal's structure and ground state.", "The gap in r²SCAN+rVV10 is typically 20 to 30% too narrow, by our tests."], "caution": "Some of these results are doubtful; see the notes after them.", "structure": {"cell": {"a": 4.146, "c": 6.731}, "sites": [["Cd", "2b", "1/3", "2/3", 0], ["S", "2b", "1/3", "2/3", 0.3773]], "relaxed_in": "r²SCAN+rVV10", "starting_structure": "a measured one from the Crystallography Open Database"}, "values": {"conductivity_W_per_m_K": null}, "ground_state": {"method": "r²SCAN+rVV10", "program": "dft", "energy_above_hull_meV_per_atom": 0, "magnetic_order": "none"}, "notes_on_the_results": {"notes": ["The conductivity isn't settled at 600 K, since in displacements as large as thermal motion's the cubic forces are 32.9% of the harmonic ones, and we trust this perturbation theory only up to 30%. The fitted force constants give no imaginary phonon.", "The solution itself came to 3.82 W/(m K), as a mean over directions. That and the figures below may be far off, and count as no values. In our tests, crystals that were too anharmonic mostly came out at 0.4 to 0.9 times their measured conductivities, but CuI at 4 times. The force constants were fitted to the forces in 108 randomly displaced supercells, with Born charges found by perturbation theory with r²SCAN.", "By direction, the solution came to 3.73 W/(m K) in the plane of a and b, and 4.01 along c.", "The heat capacity is 1.62 MJ/(m³ K). In displacements as large as classical thermal motion's, the cubic forces are 33% of the harmonic ones. The strongest bonds set that figure, which says little of a loosely held atom. Over all the modes, most of which carry little heat, the phonons' widths are on average 2.7% of their frequencies, and would be 1.0% without four-phonon scattering. Four-phonon collisions make 52% of the scattering of those that carry the heat.", "Half of the heat is carried by phonons below 40 cm⁻¹, and nine tenths below 92, in a spectrum that reaches 301 and whose widest gap runs from 143 to 229. Half is carried by free paths of over 30 nm, in modes that hold 1.9% of the heat capacity. Half is carried by phonons that are faster than 1.7 km/s, and half by those that live longer than 13 ps. These medians follow whichever modes still carry the heat, so more scattering can raise them.", "By frequency, in steps of 20 cm⁻¹ from zero, the shares of the heat are 15, 35, 27, 12, 3, 3 and 4%, with 2% above 140. By branch, counted from the lowest at each wavevector, the first 6 carry 23, 27, 19, 10, 17 and 2%, and the other 6 together 2%.", "These are the 8 modes with the largest shares of the heat on this mesh of 3,971 wavevectors, each with its number of equivalent wavevectors, its frequency, speed and lifetime, and their joint share: branch 3 at q = (1/19, 0, 0), ×6, 20 cm⁻¹, 4.1 km/s, 110 ps, 5.7%; branch 3 at q = (1/19, 0, 1/11), ×12, 28 cm⁻¹, 4.1 km/s, 40 ps, 3.5%; branch 2 at q = (1/19, 0, 1/11), ×12, 13 cm⁻¹, 2.5 km/s, 89 ps, 2.9%; branch 1 at q = (1/19, 0, 0), ×6, 8 cm⁻¹, 1.7 km/s, 220 ps, 1.9%; branch 1 at q = (1/19, 0, 1/11), ×12, 11 cm⁻¹, 1.7 km/s, 120 ps, 1.7%; branch 3 at q = (0, 0, 1/11), ×2, 21 cm⁻¹, 4.7 km/s, 73 ps, 1.6%; branch 2 at q = (1/19, 0, 0), ×6, 9 cm⁻¹, 1.8 km/s, 160 ps, 1.6%; branch 5 at q = (2/19, 1/19, 2/11), ×24, 63 cm⁻¹, 3.6 km/s, 11 ps, 1.1%. The modes nearest Γ also stand for the longer waves that the mesh misses, so their shares, and those of the lowest frequencies, depend on the mesh. The four-phonon rates are sampled at random, so the lifetime and share of a mode that is scattered mostly that way can be far off.", "It would be 162% higher without four-phonon scattering, 1% higher with one isotope of each element, and 2% lower by relaxation times, which treat every collision as resisting the flow. The rise without four-phonon scattering is more than those collisions' share suggests, partly since it rests on modes with little other scattering, which are sampled coarsely. Tunnelling between modes gives 2% of it, or 0.08 W/(m K), which is left out of the shares of the heat above. Tunnelling isn't calculated again for any figure in grains, with one isotope or without four-phonon scattering. Our own correction for the longest sound waves, which phono3py's mesh samples poorly, gives 8% of the conductivity. In grains of 100 nm, whose walls scatter every phonon, it is 2.60 W/(m K), or 68% as much.", "A separate calculation of its harmonic spectrum, by frozen waves, found no imaginary mode at its own wavevectors."]}, "run_times": {"this_property": ["Drawing of randomly displaced supercells: 1 s on 4 vCPUs (Intel Xeon).", "r²SCAN+rVV10 single point, 48 runs: from 13 s (24 atoms, 18 k-points) to 56 s (32 atoms, 24 k-points) on 16 vCPUs, summing to 19 min.", "r²SCAN+rVV10 single point, 64 runs: from 37 s (16 atoms, 12 k-points) to 1.9 min (28 atoms, 2×2×2 k-mesh) on 4 vCPUs, summing to 65 min.", "r²SCAN DFPT permittivity and Born charges with their ground state (4 atoms, 196 k-points, 600-point k-mesh for the field's response in a reduced basis): 86 s on 4 vCPUs (Intel Xeon).", "phono3py and FourPhonon, phonon Boltzmann transport with three-phonon scattering and randomly sampled four-phonon processes, after a fit of force constants to given forces (4 atoms, 3,971 three-phonon q-points): 2.9 min on 16 vCPUs (AMD EPYC).", "Together these used 10 vCPU-hours."]}}